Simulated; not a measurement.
{"formula": "Ni6Ga2N", "space_group": "P4/mmm", "property": "orbital make-up of the electronic states", "method": {"name": "r²SCAN, with Löwdin's projections of the states", "program": "our DFT code", "known_error": "In our tests on 61 crystals, our DFT code and VASP agreed within 0.05 eV on a centre and 1 point on a share nine times in ten, but another choice of orbitals often changes a share by 10 to 60% of itself, and typically moves a centre by 0.1 eV, or by 0.3 for an early metal's d and 0.7 for a metal's p."}, "notes": ["Our DFT code projects the states on free atoms' orbitals, made orthogonal by Löwdin's method, and our own script averages over energy, so counts and shares are approximate.", "A shell's centre is the mean energy of the middle 80% of its filled states, over all its element's atoms, and its marks are the means around their 10% and 90% points. Its count includes its share of the bonds, so a formally empty shell has one too.", "What a shell has below the lowest energy that is counted, as in the 2s bands of N, O and F, is left out, so its count can be short.", "Energies are from the Fermi level, and states are counted down to −12 eV, or −17 for Ga 4s. A shell may have gaps between its marks, so its centre is a mean and needn't be a level. Weight in a distant band can pull a mark far out, and the centre too.", "Densities of states are of both spins, and are converged to about 5%, except beside narrow peaks and in dips. Those at the Fermi level are averaged over about 0.1 eV, so beside a steep edge they take in its tail.", "The rest of the states lies in shells that aren't named, such as most elements' outer s, or in no orbital, as between the atoms. Most metals' empty p shells aren't projected on, so their neighbours' counts and shares take in part of that weight."], "caution": "The crystal's structure or ground state is in some doubt; see the notes after the results.", "structure": {"cell": {"a": 3.67, "c": 7.223}, "sites": [["Ni", "2e", 0, 0.5, 0.5], ["Ni", "2f", 0, 0.5, 0], ["Ni", "2g", 0, 0, 0.259], ["Ga", "2h", 0.5, 0.5, 0.2712], ["N", "1a", 0, 0, 0]], "relaxed_in": "r²SCAN", "starting_structure": "a calculated one, made by putting other elements into a structure from the Materials Project or the Crystallography Open Database and relaxing it with the learned potential PET-OMat"}, "values": {"filled_shells": {"Ni 3d": {"electrons_per_atom": 8.8, "centre_eV": -2.1, "lower_mark_eV": -4.2, "upper_mark_eV": -0.7}, "Ga 4s": {"electrons_per_atom": 1.3, "centre_eV": -7.71, "lower_mark_eV": -9.8, "upper_mark_eV": -3.6}, "Ga 4p": {"electrons_per_atom": 2.5, "centre_eV": -4.26, "lower_mark_eV": -7.6, "upper_mark_eV": -2.0}, "N 2p": {"electrons_per_atom": 4.3, "centre_eV": -7.27, "lower_mark_eV": -9.1, "upper_mark_eV": -2.9}}, "states_at_the_fermi_level_per_eV_per_atom": 0.75, "mean_states_per_eV_per_atom_in_ranges_from_the_fermi_level": {"−1.5 to 0 eV": 1.52, "−0.3 to 0 eV": 0.94, "0 to 0.3 eV": 0.57, "0 to 1.5 eV": 0.37}, "shares_at_the_fermi_level_percent": {"Ni 3d": 80, "N 2p": 8, "Ga 4p": 6, "Ga 4s": 2, "the rest": 5}, "states_at_the_fermi_level_per_eV_per_atom_of_its_element": {"Ni 3d": 0.9, "Ga 4s": 0.074, "Ga 4p": 0.2, "N 2p": 0.52}}, "ground_state": {"method": "r²SCAN", "program": "our DFT code", "energy_above_hull_meV_per_atom": 66, "magnetic_order": "ferromagnetic", "kind_of_order_is_decided_in_this_method": false}, "notes_on_the_results": {"notes": ["Within 1.5 eV of the Fermi level the density of states, per eV and atom and averaged over about 0.1 eV, is highest (2.72) at −1.20 eV. It stays above half of that from −2.78 to −0.73 eV, which reaches beyond those 1.5 eV. Within 1.5 eV of the Fermi level it is lowest (0.19) at +1.00 eV.", "The remaining notes are on the crystal's structure and ground state.", "The magnetic order is undecided, since the lowest states are too close to rank with confidence. DFT often gives a metal weak moments that the real one lacks, so this one's may not be real."]}, "run_times": {"this_property": ["Our DFT code, r²SCAN single point with density of states, 2 runs (9 atoms, 2,916-point k-mesh for the density of states, spin-polarised): 32 s (500 k-points) and 99 s (1,800 k-points) on 16 vCPUs (AMD EPYC)."]}}